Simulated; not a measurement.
{"formula": "Hf2MoRu", "space_group": "P4/mmm", "property": "Bader charges", "method": {"name": "r²SCAN, with Bader's analysis of the density", "program": "our DFT code", "known_error": "In our tests on over 100 crystals, our DFT code's and VASP's mean charges of an element differed by 0.01 e in the median, and by about 0.3 e at most, in perchlorates, where our DFT code's match a calculation with all the electrons."}, "notes": ["A Bader charge is not an oxidation state: in a salt it's usually smaller, and in an alloy it also counts how the atoms share the space.", "Our own script averages the atoms' charges, and gives any maximum of the density on a bond between two like atoms of a non-metal or metalloid to those atoms.", "Electrons between the atoms, as in an electride, count as an atom's unless the density has a maximum there.", "The values leave out spin–orbit coupling."], "structure": {"cell": {"a": 4.633, "c": 3.245}, "sites": [["Hf", "2e", 0, 0.5, 0.5], ["Mo", "1a", 0, 0, 0], ["Ru", "1c", 0.5, 0.5, 0]], "relaxed_in": "r²SCAN", "starting_structure": "a calculated one from the Alexandria database"}, "values": {"mean_charges_e": {"Hf": 1.29, "Mo": -0.94, "Ru": -1.65}, "mean_basin_volumes_Å3": {"Hf": 13.8, "Mo": 20.3, "Ru": 21.8}}, "ground_state": {"method": "r²SCAN", "program": "our DFT code", "energy_above_hull_meV_per_atom": 102, "magnetic_order": "none"}, "run_times": {"this_property": ["Our DFT code, r²SCAN single point with Bader charges (4 atoms, 2,800 k-points): 37 s on 4 vCPUs (Intel Xeon)."]}}